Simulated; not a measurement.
{"formula": "CaRhF6", "space_group": "P312", "property": "altermagnetism and spin splitting", "method": {"name": "r²SCAN", "program": "dft", "known_error": "Its classing of a given order agreed with a second analysis for all 137 antiferromagnets in our tests, so it is as sure as the calculated order and structure."}, "notes": ["In the calculated order, spins are opposed in all of the Rh–Rh pairs at 4.98 Å and in none at 5.15 Å. The real crystal's pattern can be another.", "The remaining notes are on the crystal's structure and ground state.", "r²SCAN can choose the wrong magnetic order, or give one to a crystal that really has none."], "caution": "The crystal's structure or ground state is in some doubt; see the notes after the results.", "values": {"is_altermagnet": false, "largest_spin_moment_within_a_sphere_μB": 0.58}, "structure": {"cell": {"a": 5.153, "c": 4.983}, "sites": [["Ca", "1a", 0, 0, 0], ["Rh", "1d", "1/3", "2/3", 0.5], ["F", "6l", 0.0335, 0.3677, 0.2725]], "relaxed_in": "r²SCAN", "starting_structure": "a calculated one from the Alexandria database"}, "ground_state": {"method": "r²SCAN", "program": "dft", "energy_above_hull_meV_per_atom": 0, "magnetic_order": "antiferromagnetic"}, "notes_on_the_results": {"notes": ["It isn't an altermagnet, since a translation takes one spin's atoms to the other's, which makes the two spins' bands the same at every k-point. None of the orders that were searched is one.", "The remaining notes are on the crystal's structure and ground state.", "Without a U, the gap in r²SCAN of a compound with moments on an open d shell can be several times too narrow.", "The ground state leaves out spin–orbit coupling, which is strong on Rh, and can change or remove the moments, and with them the order and any gap."]}}